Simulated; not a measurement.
{"reaction": "BiH2Ph → BiH2 + Ph", "what": "Loss of Ph from dihydrido(phenyl)bismuth as a radical, in the gas", "ligands": {"Ph": "phenyl"}, "about": "Each species is calculated as one uncharged molecule in vacuum, in its lowest form found, whatever its form in a real solid, liquid or vapour. Molecules are chosen to fill series, and some have never been made.", "series": ["Loss of Ph from MH2Ph as a radical, in the gas", "Loss of X from BiH2X as a radical, in the gas", "Loss of Ph from BiPhZ2 as a radical, in the gas"], "method": {"program": "The DFT code, in Gaussian basis sets, with all electrons and scalar relativity (X2C).", "structures": "Shapes, conformers and spins were searched with the learned potential OrbMol-v2. The lowest few of each spin were then relaxed in PBE0-D3(BJ), which also gave the harmonic vibrations. That used x2c-TZVPPall on C and H, and the energies' basis on other atoms.", "energies": "Single points on those structures, each with a search for lower electronic states, in x2c-TZVPPall (quadruple zeta from K on) with added diffuse functions, and with no counterpoise correction. Open shells are unrestricted, and so is a singlet where that lowers it. Each species has the spin that is lowest in ωB97M-V, which is the main method. ωB97M(2) is a double hybrid.", "CCSD(T)": "On restricted Hartree–Fock orbitals, in x2c-TZVPPall, plus MP2's change on going to x2c-QZVPPall with added diffuse functions. Hf to Hg instead have cc-pwCVTZ-PP and cc-pwCVQZ-PP, with core potentials. The valence is correlated, with any shells just under it, and the rest is frozen. It isn't extrapolated to a complete basis.", "thermal_terms": "An ideal gas at 1 bar, of rigid rotors with PBE0-D3(BJ)'s unscaled harmonic vibrations. The entropy of modes under about 100 cm⁻¹ is damped by Grimme's formula. Only one conformer counts, so entropies and free energies of floppy molecules are rough. All the methods share these terms, and the spin–orbit shift.", "charges_and_bond_orders": "Intrinsic charges and spin populations come from the DFT code's own form of intrinsic atomic orbitals, and bond orders are Wiberg–Mayer indices in similar orbitals.", "spin_orbit_coupling": "Its shift is that of self-consistent two-component PBE0, in a triple-zeta basis with spin–orbit core potentials on heavy atoms. A light degenerate radical has its first-order lowering instead, and a free F, Cl or Br atom has its hydride's shift plus that lowering (an atom's from the DFT code's built-in PBE atom)."}, "check_against_measurements": "This reaction counts as unchecked, as the check had too few cases like it. On 36 measured main-group bond enthalpies (nearly all to H, halogens or alkyls, and none of them to Ga or In), ωB97M-V is off by a mean of 10 kJ/mol (3.1%), and passes the marks that were set beforehand.", "check_of_the_search": "Of 139 random reactions that were searched again, with 2.5 times the effort and other random starts, 0 of 263 species and 2 of 32 saddles came out over 4 kJ/mol lower. The largest fall in a barrier was 41 kJ/mol (13%). The reaction enthalpies moved by a mean of 0.1 kJ/mol (0.04%). That leaves out 1 whose repeat hadn't ended.", "products_less_reactants": {"enthalpy_at_298_K_kJ_per_mol": {"ωB97M-V": 240.3, "PBE0-D3(BJ)": 236.1, "r²SCAN-D4": 218.3, "ωB97M(2)": 249.5, "CCSD(T)": 244.7}, "agreement": "The 5 values agree on its sign. They span 31 kJ/mol, or 13% of ωB97M-V's.", "its_parts_kJ_per_mol": {"ωB97M-V electronic energy": 259.2, "spin–orbit shift": -8.3, "PBE0-D3(BJ) zero-point energy": -12.9, "heating to 298 K": 2.3}, "PBE0-D3(BJ)_entropy_at_298_K_J_per_mol_K": 154, "ωB97M-V_Gibbs_energy_at_1_bar_kJ_per_mol": {"298 K": 194, "500 K": 162, "700 K": 131}, "D3(BJ)_dispersion's_part_of_PBE0's_value_kJ_per_mol": 11.8}, "the_broken_bond_in_PBE0-D3(BJ)": {"ligand": "Ph", "distances_Å": {"Bi–C": 2.238}, "bond_order": 0.93, "relaxed_force_constant_N_per_m": 194, "ligand's_intrinsic_charge_e": -0.22, "ligand's_Bader_charge_e": -0.33, "electronic_energy_to_part_the_unrelaxed_fragments_kJ_per_mol": 264, "their_relaxation_afterwards_kJ_per_mol": {"the rest": 0, "the ligand": -9}}, "ceilings_on_the_rate": {"method": "A rough ceiling, as no path was searched: the equilibrium constant, times the rate at which the two products would rejoin if every collision of hard spheres 5 Å across did so, and at most kT/h. A barrier to rejoining, a change of spin or the need to line up makes the real rate lower, perhaps by powers of ten. It's the forward rate alone, in the high-pressure limit, so a small molecule at a reactor's pressure can be far slower, and a surface far faster. The rates aren't checked against measurements, and an error of 10 kJ/mol changes one 8-fold at 300 °C. The methods share their entropies, whose error can be tenfold too, and isn't in the spread.", "200 °C": {"log10_of_the_rate_per_s": {"ωB97M-V": -8.7, "PBE0-D3(BJ)": -8.2, "r²SCAN-D4": -6.2, "ωB97M(2)": -9.7, "CCSD(T)": -9.2}, "spread_across_methods_in_powers_of_ten": 3.4, "in_ωB97M-V": {"set_by": "the products' parting", "ΔH_kJ_per_mol": 239, "log10_of_the_prefactor_of_exp(−ΔH/RT)_per_s": 17.7}}, "300 °C": {"log10_of_the_rate_per_s": {"ωB97M-V": -4.1, "PBE0-D3(BJ)": -3.7, "r²SCAN-D4": -2.1, "ωB97M(2)": -4.9, "CCSD(T)": -4.5}, "spread_across_methods_in_powers_of_ten": 2.8, "in_ωB97M-V": {"set_by": "the products' parting", "ΔH_kJ_per_mol": 238, "log10_of_the_prefactor_of_exp(−ΔH/RT)_per_s": 17.6}}, "400 °C": {"log10_of_the_rate_per_s": {"ωB97M-V": -0.8, "PBE0-D3(BJ)": -0.5, "r²SCAN-D4": 0.9, "ωB97M(2)": -1.6, "CCSD(T)": -1.2}, "spread_across_methods_in_powers_of_ten": 2.4, "in_ωB97M-V": {"set_by": "the products' parting", "ΔH_kJ_per_mol": 237, "log10_of_the_prefactor_of_exp(−ΔH/RT)_per_s": 17.5}}}, "species": [{"species": "BiH2Ph", "name": "dihydrido(phenyl)bismuth", "formula": "C6H7Bi", "spin": "singlet", "starts_relaxed": {"by the learned potential": 24, "by DFT, until clearly higher": 1}, "in_PBE0-D3(BJ)": {"bonds_to_the_centre": [{"ligand": "H", "count": 2, "distances_Å": {"Bi–H": 1.788}, "bond_order": 0.98, "relaxed_force_constant_N_per_m": 196, "ligand's_intrinsic_charge_e": -0.11}, {"ligand": "Ph", "count": 1, "distances_Å": {"Bi–C": 2.238}, "bond_order": 0.93, "relaxed_force_constant_N_per_m": 194, "ligand's_intrinsic_charge_e": -0.22}], "angles_degrees": {"C–Bi–H": [93, 94], "H–Bi–H": [90]}, "centre's_charge_e": {"intrinsic": 0.44, "Bader": 0.9}, "dipole_moment_D": 0.79, "highest_filled_level_eV": -7.12, "orbital_gap_eV": 6.46, "zero_point_energy_kJ_per_mol": 270.0, "entropy_at_298_K_J_per_mol_K": 376, "strongest_harmonic_infrared_bands_[cm⁻¹,km/mol]": [[585, 73], [720, 37], [753, 27], [1808, 235], [1823, 211]], "atoms_Å": "Bi 0.000 0.000 0.000; H -0.711 0.759 1.454; H 1.349 1.177 0.043; C 1.619 -2.639 0.556; C 2.308 -3.617 1.262; C 2.486 -3.488 2.630; C 1.972 -2.382 3.291; C 1.286 -1.403 2.585; C 1.107 -1.523 1.210; H 1.484 -2.760 -0.514; H 2.706 -4.480 0.740; H 3.022 -4.251 3.183; H 2.106 -2.278 4.361; H 0.893 -0.543 3.113"}}, {"species": "BiH2", "name": "bismuth dihydride", "formula": "H2Bi", "spin": "doublet", "⟨S²⟩_in_ωB97M-V": 0.753, "starts_relaxed": {"by the learned potential": 8, "by DFT, until clearly higher": 3}, "in_PBE0-D3(BJ)": {"bonds_to_the_centre": [{"ligand": "H", "count": 2, "distances_Å": {"Bi–H": 1.788}, "bond_order": 0.99, "relaxed_force_constant_N_per_m": 197, "ligand's_intrinsic_charge_e": -0.09}], "angles_degrees": {"H–Bi–H": [90]}, "centre's_charge_e": {"intrinsic": 0.19, "Bader": 0.57}, "centre's_intrinsic_spin_population": 1.06, "dipole_moment_D": 0.89, "highest_filled_level_eV": -6.08, "orbital_gap_eV": 3.09, "zero_point_energy_kJ_per_mol": 26.5, "entropy_at_298_K_J_per_mol_K": 243, "strongest_harmonic_infrared_bands_[cm⁻¹,km/mol]": [[773, 23], [1827, 461]], "atoms_Å": "Bi 0.000 0.000 0.000; H -1.733 -0.134 -0.418; H 0.311 -1.560 -0.816"}}, {"species": "Ph", "name": "phenyl radical", "formula": "C6H5", "smiles": "[c]1ccccc1", "spin": "doublet", "⟨S²⟩_in_ωB97M-V": 0.759}], "run_times": ["search over shapes, conformers and spins, with the learned potential OrbMol-v2, 3 runs (3 to 14 atoms): 12 to 72 s each on 4 vCPUs (AMD EPYC).", "PBE0-D3(BJ) relaxations and vibrations, in the DFT code (14 atoms): 202 s on 8 vCPUs (AMD EPYC).", "single points in four functionals, with PBE0's charges and bond orders, in the DFT code (14 atoms): 131 s on 8 vCPUs (AMD EPYC).", "PBE0-D3(BJ) relaxations and vibrations, in the DFT code, 2 runs (3 to 11 atoms): 28 to 92 s each on 4 vCPUs (AMD EPYC).", "single points in four functionals, with PBE0's charges and bond orders, in the DFT code, 2 runs (3 to 11 atoms): 35 to 41 s each on 4 vCPUs (AMD EPYC).", "PBE0 single points without and with spin–orbit coupling, in the DFT code, 3 runs (3 to 14 atoms): 5 to 17 s each on 4 vCPUs (AMD EPYC).", "CCSD(T) in a triple-zeta basis, and MP2 in a quadruple-zeta one, in the DFT code, 2 runs (11 to 14 atoms): 76 to 169 s each on 16 vCPUs (AMD EPYC).", "CCSD(T) in a triple-zeta basis, and MP2 in a quadruple-zeta one, in the DFT code (3 atoms): 8 s on 4 vCPUs (AMD EPYC).", "PBE0-D3(BJ) single points of the two unrelaxed fragments, in the DFT code (3 atoms): 7 s on 4 vCPUs (AMD EPYC)."]}